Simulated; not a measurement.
{"formula": "Sc6Au2CO", "space_group": "Fm-3m", "property": "Bader charges", "method": {"name": "r²SCAN, with Bader's analysis of the density", "program": "our DFT code", "known_error": "In our tests on over 100 crystals, our DFT code's and VASP's mean charges of an element differed by 0.01 e in the median, and by about 0.3 e at most, in perchlorates, where our DFT code's match a calculation with all the electrons."}, "notes": ["A Bader charge is not an oxidation state: in a salt it's usually smaller, and in an alloy it also counts how the atoms share the space.", "Our own script averages the atoms' charges, and gives any maximum of the density on a bond between two like atoms of a non-metal or metalloid to those atoms.", "Electrons between the atoms, as in an electride, count as an atom's unless the density has a maximum there.", "The values leave out spin–orbit coupling."], "caution": "The crystal's structure or ground state is in some doubt; see the notes after the results.", "values": {"mean_charges_e": {"Sc": 1.58, "Au": -2.8, "C": -2.32, "O": -1.56}, "mean_basin_volumes_Å3": {"Sc": 11.3, "Au": 38.0, "C": 15.8, "O": 12.3}}, "structure": {"cell": {"a": 8.828}, "sites": [["Sc", "24e", 0.2481, 0, 0], ["Au", "8c", 0.25, 0.25, 0.25], ["C", "4a", 0, 0, 0], ["O", "4b", 0.5, 0.5, 0.5]], "relaxed_in": "r²SCAN", "starting_structure": "a calculated one from the Alexandria database"}, "ground_state": {"method": "r²SCAN", "program": "our DFT code", "energy_above_hull_meV_per_atom": 40, "magnetic_order": "ferromagnetic", "kind_of_order_is_decided_in_this_method": false}, "notes_on_the_results": {"notes": ["The remaining notes are on the crystal's structure and ground state.", "The magnetic order is undecided, since a rougher run with opposed spins, which are slight within the atomic spheres, ended near or below parallel spins and wasn't followed up. DFT often gives a metal weak moments that the real one lacks, so this one's may not be real."]}, "run_times": {"this_property": ["Our DFT code, r²SCAN single point with Bader charges (10 atoms, 8×8×8 k-mesh, spin-polarised): 40 s on 4 vCPUs (AMD EPYC)."]}}